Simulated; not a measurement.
{"formula": "FeAsP", "space_group": "P2/m", "property": "orbital make-up of the electronic states", "method": {"name": "r²SCAN, with Löwdin's projections of the states", "program": "our DFT code", "known_error": "In our tests on 61 crystals, our DFT code and VASP agreed within 0.05 eV on a centre and 1 point on a share nine times in ten, but another choice of orbitals often changes a share by 10 to 60% of itself, and typically moves a centre by 0.1 eV, or by 0.3 for an early metal's d and 0.7 for a metal's p."}, "notes": ["Our DFT code projects the states on free atoms' orbitals, made orthogonal by Löwdin's method, and our own script averages over energy, so counts and shares are approximate.", "A shell's centre is the mean energy of the middle 80% of its filled states, over all its element's atoms, and its marks are the means around their 10% and 90% points. Its count includes its share of the bonds, so a formally empty shell has one too.", "Energies are from the valence-band top, and states are counted down to −12 eV, or −17 for As 4s, As 4p and P 3p. A shell may have gaps between its marks, so its centre is a mean and needn't be a level. Weight in a distant band can pull a mark far out, and the centre too.", "The shares of the highest filled and the lowest empty state are means over any states that are degenerate with them. Those within 0.3 eV can differ, since a flatter band nearby can outweigh that state.", "The rest of the states lies in shells that aren't named, such as most elements' outer s, or in no orbital, as between the atoms. Most metals' empty p shells aren't projected on, so their neighbours' counts and shares take in part of that weight.", "The remaining notes are on the crystal's structure and ground state.", "r²SCAN puts the magnetic metals Cr, Fe and Co too low in energy beside many of their compounds, so one that has been made can seem unstable, most of all where that element is among its competing phases."], "caution": "The crystal's structure or ground state is in some doubt; see the notes after the results.", "structure": {"cell": {"a": 5.091, "b": 2.802, "c": 5.808, "beta": 91.38}, "sites": [["Fe", "1a", 0, 0, 0], ["Fe", "1h", 0.5, 0.5, 0.5], ["As", "2m", 0.1786, 0, 0.6386], ["P", "2n", 0.3274, 0.5, 0.1301]], "relaxed_in": "r²SCAN", "starting_structure": "a calculated one from the Open Quantum Materials Database"}, "values": {"filled_shells": {"Fe 3d": {"electrons_per_atom": 7.0, "centre_eV": -1.59, "lower_mark_eV": -4.1, "upper_mark_eV": -0.4}, "As 4s": {"electrons_per_atom": 1.6, "centre_eV": -10.96, "lower_mark_eV": -13.9, "upper_mark_eV": -5.5}, "As 4p": {"electrons_per_atom": 3.4, "centre_eV": -3.7, "lower_mark_eV": -8.7, "upper_mark_eV": -1.0}, "P 3p": {"electrons_per_atom": 3.4, "centre_eV": -3.74, "lower_mark_eV": -8.2, "upper_mark_eV": -1.1}}, "shares_within_0.3_eV_of_the_valence_band_top_percent": {"Fe 3d": 76, "As 4p": 16, "P 3p": 5, "As 4s": 1, "the rest": 3}, "shares_within_0.3_eV_of_the_conduction_band_bottom_percent": {"Fe 3d": 79, "P 3p": 13, "As 4p": 5, "the rest": 2}, "shares_of_the_highest_filled_state_percent": {"As 4p": 64, "Fe 3d": 24, "As 4s": 4, "P 3p": 4, "the rest": 6}, "shares_of_the_lowest_empty_state_percent": {"Fe 3d": 80, "P 3p": 13, "As 4p": 6, "the rest": 1}}, "ground_state": {"method": "r²SCAN", "program": "our DFT code", "energy_above_hull_meV_per_atom": 62, "magnetic_order": "none"}, "notes_on_the_results": {"notes": ["The remaining notes are on the crystal's structure and ground state.", "Another structure of this formula, one from Alexandria in space group Pmn2_1, lies 31 meV per atom below the crystal.", "In r²SCAN, a gap as narrow as this crystal's is often half the real one, or less."]}, "run_times": {"this_property": ["Our DFT code, r²SCAN single point with density of states (6 atoms, 300 k-points, 2,200-point k-mesh for the density of states): 70 s on 16 vCPUs (Intel Xeon)."]}}